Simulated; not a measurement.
{"formula": "ZnBe2Se3", "space_group": "Cc", "property": "doping limits", "method": {"name": "r²SCAN supercells of the charged native defects, at one k-point, corrected for their size, and set against HSE06's band edges", "program": "VASP 6.6.1, with our DFT code for the band edges and the permittivity, and pydefect 0.10.1 for the correction", "known_error": "Where two crystals' limits differed by 0.75 eV or more, the one with the lower value had reached the higher measured carrier density in 26 of 26 p-type pairs, mostly against three oxides, and 36 of 47 n-type ones, and in wide gaps the limits can be too hopeful by 0.7 eV or more."}, "notes": ["The limits are from vacancies of Zn, Be and Se; interstitial Zn, Be and Se; the antisites Se on Zn, Se on Be, Zn on Se and Be on Se. Net charges are in brackets, with any spin. With its electrons paired, each is taken at its usual charges, or, if it has none, at growing charges of both signs, up to one that is too great for it, and beyond 4 only as far as its ions' full charges lead. Unpaired electrons are tried where one of those states has a level for them. A listed state needn't be the defect's stable one anywhere in the gap, and at a high charge may include carriers that the host traps beside it. The supercell has 48 atoms, and its images lie 9.9 Å apart. There, at one mean-value k-point, away from Γ, VASP relaxed 91 defect structures with PBEsol, and then, with r²SCAN, each defect's best at each charge that it held. A relaxation stops, often at its first step in the second functional, once it is predicted to gain under 4 meV more in the first or 8 meV in the second, and that gain is counted. One that runs out of steps may have up to 50 meV left. The size correction (after Kumagai and Oba) uses a static permittivity of 8.2 to 8.3 by axis.", "A limit is the Fermi level at which the first of these native defects costs nothing, and says nothing of whether a dopant dissolves or is shallow.", "The remaining notes are on the crystal's structure and ground state.", "The gap in r²SCAN is typically 20 to 30% too narrow, by our tests."], "values": {"host_band_gap_eV": 3.53, "p_type_limit_above_valence_band_eV": -0.59, "n_type_limit_below_conduction_band_eV": 0.75, "growth_for_these_limits": "the best for each doping"}, "structure": {"cell": {"a": 6.517, "b": 11.322, "c": 6.505, "beta": 109.1}, "sites": [["Zn", "4a", 0, 0.0863, 0], ["Be", "4a", -0.0002, 0.4167, 0.0014], ["Be", "4a", 0.002, 0.2543, 0.502], ["Se", "4a", 0.1047, 0.4183, 0.3682], ["Se", "4a", 0.1349, 0.2621, 0.8701], ["Se", "4a", 0.1394, 0.0951, 0.3934]], "relaxed_in": "r²SCAN", "starting_structure": "a calculated one from the Alexandria database"}, "ground_state": {"method": "r²SCAN", "program": "our DFT code", "energy_above_hull_meV_per_atom": 14, "magnetic_order": "none"}, "notes_on_the_results": {"notes": ["Aligned by the mean electrostatic potential, HSE06's valence-band top lies 0.33 eV below r²SCAN's, and its conduction-band bottom 0.08 eV above r²SCAN's, whose gap is 3.12 eV with the supercell's settings. The chemical potentials are bounded by the crystal's competing phases, calculated in our DFT code with r²SCAN at 0 K. Any lower form of its own formula is ignored. These energies put the crystal 14 meV per atom above its competing phases of other formulas, which is within the functional's error, so it is taken as level with them, which narrows the chemical potentials' range or fixes them.", "p-type limit: −0.59 eV, counted from the valence-band top into the gap, and so inside the band. Only with the Fermi level there would interstitial Be (2+) cost nothing. This is with chemical potentials, counted from the elements at 0 K, of −1.70 eV for Zn, −1.88 eV for Be and 0.00 eV for Se, in equilibrium with elemental Se, solid BeSe from the Materials Project and solid ZnSe from the Materials Project.", "In that growth, with the Fermi level at the valence-band top, the formation energies, in the order in which the donors would pin it, are 1.18 eV for interstitial Be (2+), 1.23 eV for Se on Zn (2+), 1.25 eV for Se on Be (2+), 1.47 eV for the Se vacancy (2+), 1.59 eV for interstitial Zn (2+), 4.53 eV for Be on Se (4+), 4.92 eV for Zn on Se (4+), 1.46 eV for Se on Zn (+, spin 1/2), 4.46 eV for Zn on Se (3+, spin 1/2), 4.88 eV for Be on Se (3+, spin 1/2), 1.66 eV for Se on Be (+, spin 1/2), 3.77 eV for Zn on Se (2+), 4.85 eV for Be on Se (2+), 3.01 eV for the Se vacancy (+, spin 1/2), 3.65 eV for interstitial Be (+, spin 1/2), 4.06 eV for interstitial Zn (+, spin 1/2), 4.93 eV for Zn on Se (+, spin 1/2) and 6.20 eV for Be on Se (+, spin 1/2). Where a defect costs more at a greater charge, by these energies it never takes that charge with the Fermi level in the gap. Interstitial Be (2+) has 4 Se at 2.24 to 2.30 Å.", "n-type limit: 0.75 eV, counted from the conduction-band bottom into the gap. With the Fermi level there, the Be vacancy (2−) costs nothing. This is with chemical potentials, counted from the elements at 0 K, of 0.00 eV for Zn, −0.18 eV for Be and −1.70 eV for Se, in equilibrium with elemental Zn, solid BeSe from the Materials Project and solid ZnSe from the Materials Project.", "In that growth, with the Fermi level at the conduction-band bottom, the formation energies, in the order in which the acceptors would pin it, are −1.50 eV for the Be vacancy (2−), −1.47 eV for the Zn vacancy (2−), 0.89 eV for the Se vacancy (2−), 1.47 eV for the Se vacancy (3−, spin 1/2), 3.54 eV for Zn on Se (4−), 2.92 eV for Zn on Se (3−, spin 1/2), 3.06 eV for Be on Se (3−, spin 1/2), 2.11 eV for Zn on Se (2−), 4.34 eV for Be on Se (4−), 1.20 eV for the Zn vacancy (−, spin 1/2), 2.62 eV for Be on Se (2−), 1.59 eV for the Se vacancy (−, spin 1/2), 3.51 eV for interstitial Se (2−), 2.18 eV for Zn on Se (−, spin 1/2), 2.97 eV for Be on Se (−, spin 1/2) and 4.43 eV for interstitial Se (−, spin 1/2). Where a defect costs more at a greater charge, by these energies it never takes that charge with the Fermi level in the gap. Around the Be vacancy (2−), its 4 nearest Se (at first 2.23 to 2.27 Å away) move by under 0.05 Å on average.", "HSE06 often falls short in a gap this wide. DD-RSH-CAM, a hybrid whose exact exchange follows the crystal's screening in r²SCAN, puts the band edges 4.0 eV apart, by our DFT code and without spin–orbit coupling. With its edges in place of HSE06's, the same defects would give a p-type limit of −0.35 eV and an n-type limit of 0.96 eV. In our tests on four oxides and nitrides, published n-type limits lay within about 0.2 eV of DD-RSH-CAM's, and three p-type ones between the two hybrids'.", "Se on Zn (4+), Se on Zn (3+), Se on Be (4+), Se on Be (3+) and the Be vacancy (−) are left out, since each doesn't hold that charge here, and takes electrons from the valence band or from distant atoms. Whether a defect holds a charge was tested only in PBEsol or r²SCAN, so a state that is left out might be held with the Fermi level between r²SCAN's band edge and HSE06's. The p-type limit lies beyond r²SCAN's own band edge, so such a state could pin the Fermi level sooner. A hole or an electron in a wide orbital that is made of a band's own states is taken to move with that band's edge from r²SCAN to HSE06. The formation energies above include that change, which is 0.33 eV for the Zn vacancy (−, spin 1/2)."]}, "run_times": {"this_property": ["Our DFT code, r²SCAN single point (12 atoms, 36 k-points): 9 s on 4 vCPUs (Intel Xeon 6975P-C).", "Our DFT code, HSE06 single point with band energies (12 atoms, 3×3×3 k-mesh, bands at 3 k-points): 64 s on 16 vCPUs (Intel Xeon Platinum 8488C).", "Our DFT code, r²SCAN single point with band energies (12 atoms, 100 k-points, bands at 4 k-points): 15 s on 4 vCPUs (AMD EPYC 9R14).", "Our DFT code, r²SCAN DFPT Γ-point phonons, permittivity and Born charges with their ground state (12 atoms, 36 k-points, further k-points of its own for the field's response): 31 s on 16 vCPUs (AMD EPYC).", "pydefect, finite-size charge corrections, 125 runs: 2 to 3 s each on 4 vCPUs (AMD EPYC), summing to 4.6 min.", "Our DFT code, r²SCAN DFPT permittivity and Born charges with their ground state (12 atoms, 36 k-points, further k-points of its own for the field's response): 7.1 min on 4 vCPUs (AMD EPYC 7R43).", "Our DFT code, RPA@r²SCAN dielectric matrix at one q-point with its ground state (12 atoms, 3 k-points, 946 empty bands, 150 eV screening cutoff): 17 s on 16 vCPUs (AMD EPYC).", "Our DFT code, DD-RSH-CAM single point (12 atoms, 3×3×3 k-mesh): 67 s on 16 vCPUs (Intel Xeon).", "Our DFT code, DD-RSH-CAM's screened stand-in single point with band energies (12 atoms, 3×3×3 k-mesh, bands at 3 k-points): 43 s on 16 vCPUs (AMD EPYC).", "Its runs, timed or not, include those on the perfect crystal, and any on an element, but not those behind its hull of competing phases."]}}